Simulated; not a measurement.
{"reaction": "[Ga(CF3)3]2 → 2 Ga(CF3)3", "what": "Splitting the dimer of tris(trifluoromethyl)gallium, in the gas", "ligands": {"CF3": "trifluoromethyl"}, "about": "Each species is calculated as one uncharged molecule in vacuum, in its lowest form found, whatever its form in a real solid, liquid or vapour. Molecules are chosen to fill series, and some have never been made.", "series": ["Splitting the dimer of M(CF3)3, in the gas", "Splitting the dimer of GaZ3, in the gas"], "method": {"program": "The DFT code, in Gaussian basis sets, with all electrons and scalar relativity (X2C).", "structures": "Shapes, conformers and spins were searched with the learned potential OrbMol-v2. The lowest few of each spin were then relaxed in PBE0-D3(BJ), which also gave the harmonic vibrations. That used x2c-TZVPPall on C and H, and the energies' basis on other atoms.", "energies": "Single points on those structures, each with a search for lower electronic states, in x2c-TZVPPall (quadruple zeta from K on) with added diffuse functions, and with no counterpoise correction. Open shells are unrestricted, and so is a singlet where that lowers it. Each species has the spin that is lowest in ωB97M-V, which is the main method. ωB97M(2) is a double hybrid.", "thermal_terms": "An ideal gas at 1 bar, of rigid rotors with PBE0-D3(BJ)'s unscaled harmonic vibrations. The entropy of modes under about 100 cm⁻¹ is damped by Grimme's formula. Only one conformer counts, so entropies and free energies of floppy molecules are rough. All the methods share these terms, and the spin–orbit shift.", "charges_and_bond_orders": "Intrinsic charges and spin populations come from the DFT code's own form of intrinsic atomic orbitals, and bond orders are Wiberg–Mayer indices in similar orbitals.", "spin_orbit_coupling": "Only degenerate radicals' first-order lowering is counted, from their PBE0 orbitals, or for a free atom from the DFT code's built-in PBE atom."}, "check_against_measurements": "On 20 measured enthalpies of splitting dimers (halides of Li, Na, K, Al, Ga, In, Sn and Fe, and Al2Me6), ωB97M-V is off by a mean of 5 kJ/mol (3.1%), and passes the marks that were set beforehand. Its changes between like molecules are 14% off, and 28 of the 28 clear ones have the right sign. The other methods' mean errors are PBE0-D3(BJ) 3.7%, r²SCAN-D4 3.7%, ωB97M(2) 2.9%, CCSD(T) 1.5% on 12. CCSD(T)'s leaves out 2 cases with a free Cu atom or opposed spins, withheld by a rule made after this check showed that such values can be far off.", "check_of_the_search": "Of 139 random reactions that were searched again, with 2.5 times the effort and other random starts, 0 of 263 species and 2 of 32 saddles came out over 4 kJ/mol lower. The largest fall in a barrier was 41 kJ/mol (13%). The reaction enthalpies moved by a mean of 0.1 kJ/mol (0.04%). That leaves out 1 whose repeat hadn't ended.", "products_less_reactants": {"enthalpy_at_298_K_kJ_per_mol": {"ωB97M-V": 89.2, "PBE0-D3(BJ)": 67.3, "r²SCAN-D4": 92.0, "ωB97M(2)": 89.7}, "agreement": "The 4 values agree on its sign. They span 25 kJ/mol, or 28% of ωB97M-V's.", "its_parts_kJ_per_mol": {"ωB97M-V electronic energy": 92.8, "spin–orbit shift": 0.0, "PBE0-D3(BJ) zero-point energy": -2.4, "heating to 298 K": -1.3}, "PBE0-D3(BJ)_entropy_at_298_K_J_per_mol_K": 189, "ωB97M-V_Gibbs_energy_at_1_bar_kJ_per_mol": {"298 K": 33, "500 K": -8, "700 K": -47}, "D3(BJ)_dispersion's_part_of_PBE0's_value_kJ_per_mol": 19.7}, "ceilings_on_the_rate": {"method": "A rough ceiling, as no path was searched: the equilibrium constant, times the rate at which the two products would rejoin if every collision of hard spheres 5 Å across did so, and at most kT/h. A barrier to rejoining, a change of spin or the need to line up makes the real rate lower, perhaps by powers of ten. It's the forward rate alone, in the high-pressure limit, so a small molecule at a reactor's pressure can be far slower, and a surface far faster. The rates aren't checked against measurements, and an error of 10 kJ/mol changes one 8-fold at 300 °C. The methods share their entropies, whose error can be tenfold too, and isn't in the spread.", "200 °C": {"log10_of_the_rate_per_s": {"ωB97M-V": 9.5, "PBE0-D3(BJ)": 11.9, "r²SCAN-D4": 9.2, "ωB97M(2)": 9.4}, "spread_across_methods_in_powers_of_ten": 2.7, "in_ωB97M-V": {"set_by": "the products' parting", "ΔH_kJ_per_mol": 86, "log10_of_the_prefactor_of_exp(−ΔH/RT)_per_s": 19.0}}, "300 °C": {"log10_of_the_rate_per_s": {"ωB97M-V": 11.2, "PBE0-D3(BJ)": 13.1, "r²SCAN-D4": 10.9, "ωB97M(2)": 11.1}, "spread_across_methods_in_powers_of_ten": 2.1, "at the cap that kT/h sets": ["PBE0-D3(BJ)"], "in_ωB97M-V": {"set_by": "the products' parting", "ΔH_kJ_per_mol": 84, "log10_of_the_prefactor_of_exp(−ΔH/RT)_per_s": 18.9}}, "400 °C": {"log10_of_the_rate_per_s": {"ωB97M-V": 12.4, "PBE0-D3(BJ)": 13.1, "r²SCAN-D4": 12.2, "ωB97M(2)": 12.4}, "spread_across_methods_in_powers_of_ten": 1.0, "at the cap that kT/h sets": ["PBE0-D3(BJ)"], "in_ωB97M-V": {"set_by": "the products' parting", "ΔH_kJ_per_mol": 82, "log10_of_the_prefactor_of_exp(−ΔH/RT)_per_s": 18.8}}}, "species": [{"species": "[Ga(CF3)3]2", "name": "tris(trifluoromethyl)gallium dimer", "formula": "C6F18Ga2", "spin": "singlet", "starts_relaxed": {"by the learned potential": 40, "by DFT, until clearly higher": 5}, "in_PBE0-D3(BJ)": {"bonds_to_the_centre": [{"ligand": "CF3", "count": 2, "distances_Å": {"Ga–C": 2.042}, "bond_order": 0.74, "relaxed_force_constant_N_per_m": 187, "ligand's_intrinsic_charge_e": -0.21}, {"ligand": "CF3", "count": 4, "distances_Å": {"Ga–C": 2.009}, "bond_order": 0.79, "relaxed_force_constant_N_per_m": 215, "ligand's_intrinsic_charge_e": -0.25}], "angles_degrees": {"C–Ga–C": [114, 118, 124]}, "distance_between_the_centres_Å": 4.073, "bond_order_between_the_centres": 0.0, "centre's_charge_e": {"intrinsic": 0.71, "Bader": 1.44}, "dipole_moment_D": 0.77, "highest_filled_level_eV": -9.38, "orbital_gap_eV": 7.13, "zero_point_energy_kJ_per_mol": 216.5, "entropy_at_298_K_J_per_mol_K": 809, "strongest_harmonic_infrared_bands_[cm⁻¹,km/mol]": [[875, 377], [1128, 883], [1137, 489], [1194, 426], [1203, 536]], "atoms_Å": "Ga 0.000 0.000 0.000; F 0.416 -2.621 -1.043; C -0.579 -1.783 -0.810; F -1.404 -2.493 0.139; F -1.335 -1.721 -1.898; F 0.935 0.915 2.492; C 1.042 -0.168 1.709; F 2.352 -0.344 1.452; F 0.640 -1.223 2.438; F -0.648 2.630 -0.730; C 0.062 1.601 -1.216; F -0.415 1.336 -2.443; F 1.327 2.029 -1.372; Ga -3.440 -2.075 0.672; F -4.027 0.662 1.205; C -3.200 -0.058 0.467; F -1.895 0.319 0.956; F -3.222 0.420 -0.770; F -2.900 -4.025 2.627; C -3.275 -2.740 2.560; F -4.452 -2.635 3.206; F -2.377 -2.029 3.264; F -3.677 -4.064 -1.292; C -4.405 -3.052 -0.797; F -4.720 -2.251 -1.828; F -5.557 -3.577 -0.342"}}, {"species": "Ga(CF3)3", "name": "tris(trifluoromethyl)gallium", "formula": "C3F9Ga", "spin": "singlet", "starts_relaxed": {"by the learned potential": 16, "by DFT, until clearly higher": 3}, "in_PBE0-D3(BJ)": {"bonds_to_the_centre": [{"ligand": "CF3", "count": 3, "distances_Å": {"Ga–C": 2.017}, "bond_order": 0.79, "relaxed_force_constant_N_per_m": 205, "ligand's_intrinsic_charge_e": -0.25}], "angles_degrees": {"C–Ga–C": [120]}, "centre's_charge_e": {"intrinsic": 0.75, "Bader": 1.36}, "dipole_moment_D": 0.01, "highest_filled_level_eV": -9.35, "orbital_gap_eV": 6.33, "zero_point_energy_kJ_per_mol": 107.0, "entropy_at_298_K_J_per_mol_K": 499, "strongest_harmonic_infrared_bands_[cm⁻¹,km/mol]": [[335, 104], [734, 5], [1130, 675], [1141, 267], [1175, 1020]], "atoms_Å": "Ga 0.000 0.000 0.000; F -1.530 -0.304 -2.356; C -1.658 -0.497 -1.036; F -1.962 -1.794 -0.853; F -2.720 0.221 -0.632; F 0.955 -0.916 2.464; C -0.006 -0.091 2.015; F -1.168 -0.526 2.521; F 0.229 1.122 2.548; F 2.078 -0.367 -1.835; C 1.664 0.584 -0.979; F 1.431 1.694 -1.700; F 2.692 0.852 -0.162"}}], "notes_on_the_results": {"remarks": ["No ligand's usual donor atom bridges the dimer, which other contacts hold together."]}, "run_times": ["search over shapes, conformers and spins, with the learned potential OrbMol-v2, 2 runs (13 to 26 atoms): 31 to 341 s each on 4 vCPUs (AMD EPYC).", "PBE0-D3(BJ) relaxations and vibrations, in the DFT code (26 atoms): 2,197 s on 16 vCPUs (AMD EPYC).", "single points in four functionals, with PBE0's charges and bond orders, in the DFT code (26 atoms): 280 s on 16 vCPUs (AMD EPYC).", "PBE0-D3(BJ) relaxations and vibrations, in the DFT code (13 atoms): 589 s on 8 vCPUs (Intel Xeon).", "single points in four functionals, with PBE0's charges and bond orders, in the DFT code (13 atoms): 121 s on 8 vCPUs (AMD EPYC)."]}